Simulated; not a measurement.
{"formula": "Th2PuO6", "space_group": "P-3m1", "property": "effective masses", "method": {"name": "r²SCAN without spin–orbit coupling or phonons, as the bare bands' conductivity masses, averaged over each edge's carriers at 300 K", "program": "The DFT code and BoltzTraP2 26.3.1"}, "notes": ["A carrier's mass is the harmonic mean over directions.", "The distance to the next band is the least at one k-point, among the states within 0.1 eV of the edge.", "The masses are averaged over magnetic domains.", "The moments are held in their order, which a real crystal may have lost at 300 K. Another order, even of nearly the same energy, can halve or double a heavy mass.", "Values are capped at 50 mₑ. A heavier mass is only rough, and the interpolation's noise can make it far too light.", "In reality an actinide's 5f bands are much changed by spin–orbit coupling and by correlation, which are left out, so the figures for any edge that is made of them are only a rough guide.", "The remaining notes are on the crystal's structure and ground state.", "A partly filled 5f shell has several states in r²SCAN, and a calculation can end in one that is up to 0.1 eV per atom above the lowest, with another gap and another ranking of the magnetic orders.", "r²SCAN puts the filled 5f levels of plutonium too high and the empty ones too low, so the real gap may be much wider than r²SCAN's, as it was by 1.5 to 2 eV in our tests of three dioxides.", "With spin–orbit coupling a gap in r²SCAN is usually too narrow, so it needn't be nearer the real one than the gap without.", "r²SCAN can choose the wrong magnetic order, or give one to a crystal that really has none."], "caution": "Some of these results are doubtful; see the notes after them.", "structure": {"cell": {"a": 3.914, "c": 9.605}, "sites": [["Th", "2d", "1/3", "2/3", 0.3295], ["Pu", "1a", 0, 0, 0], ["O", "2c", 0, 0, 0.2444], ["O", "2d", "1/3", "2/3", 0.0763], ["O", "2d", "1/3", "2/3", 0.5848]], "relaxed_in": "r²SCAN", "starting_structure": "a guess, made by putting other elements into another crystal's structure, and relaxing or resizing it with learned potentials"}, "values": {"electron_mass_mₑ": 23, "electron_masses_by_direction_mₑ": {"in the ab plane": 16, "along c": "over 50"}, "electron_density_of_states_mass_mₑ": 20, "effective_density_of_conduction_states_at_300_K_per_cm3": 2.2e+21, "distance_to_the_next_conduction_band_of_its_spin_eV": 0.0, "hole_mass_mₑ": 23, "hole_masses_by_direction_mₑ": {"in the ab plane": 16, "along c": "over 50"}, "hole_density_of_states_mass_mₑ": 12, "effective_density_of_valence_states_at_300_K_per_cm3": 1.1e+21, "distance_to_the_next_valence_band_of_its_spin_eV": 0.17}, "ground_state": {"method": "r²SCAN", "program": "dft", "energy_above_hull_meV_per_atom": 12, "magnetic_order": "antiferromagnetic"}, "notes_on_the_results": {"notes": ["Electrons: 15.6 mₑ in the ab plane and over 3300 along c, with a harmonic mean of 23.3. Their density-of-states mass, with all bands and valleys, is 19.7 mₑ. At the edge's own wavevector, the next band of its spin lies 0.05 eV higher. Among the states within 0.1 eV of the edge, that vertical distance falls to zero.", "Holes: 16.5 mₑ in the ab plane and 120 along c, with a harmonic mean of 23.2. Their density-of-states mass, with all bands and valleys, is 12.3 mₑ. At the edge's own wavevector, the next band of its spin lies 0.27 eV lower. Among the states within 0.1 eV of the edge, that vertical distance falls to about 0.17 eV.", "The gap of these bands, 1.48 eV, is well under HSE06's, 3.05, so their edges may be other states than the real ones, or have other shapes.", "The magnetic cell is twice as large as the crystal's primitive cell. That folds the bands, so the next band can be the same one, brought from another wavevector.", "The remaining notes are on the crystal's structure and ground state.", "The ground state's moments on plutonium are the spins alone, without the orbital moments that spin–orbit coupling brings. The real moments on plutonium, and their order, may be quite different, or they may vanish."], "on_the_method": {"known_error": "We have no test on magnets or on bands as narrow as its electrons' and holes', whose masses depend strongly on the functional, and whose real carriers often hop as small polarons."}}, "run_times": {"this_property": ["r²SCAN single point with band energies, 5 runs (18 atoms, 160 k-points, spin-polarised): from 86 s (bands at 1 k-point) to 3.4 min (bands at 223 k-points) on 16 vCPUs, summing to 10 min.", "BoltzTraP2, band interpolation and Boltzmann transport (18 atoms, 10 bands, 247 irreducible k-points): 6 s on 4 vCPUs (Intel Xeon).", "Together these used 2.7 vCPU-hours."]}}